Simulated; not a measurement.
{"material": "amorphous SiO₂/largely crystalline HfO₂ with an oxide layer of 50% Lu and 50% Y", "family": "dipole layers between amorphous silica and largely crystalline hafnia", "design": {"dopant": "Lu", "codopant": "Y", "share": 50}, "added_cations_1e14_per_cm2": {"Lu": 3.63, "Y": 3.63}, "method": "Learned potentials made this structure. NEP89 quenched the two films, and PET-MAD relaxed them, and then, with every mass set to 25 u, melted the middle of the stack at 5000 K, held it at 3200 K for 4.5 ps, cooled it to 1400 K in 9 ps and then to 100 K, and relaxed it. r²SCAN at 500 eV (PAW, Γ point, dipole correction) then relaxed it for up to 12 steps, towards 0.12 eV/Å. Atoms tagged 0 stayed where the potentials put them, and those tagged 2 moved as one body. The undoped stacks' and crystalline oxides' values were calculated beforehand in the DFT code, with the same PAW files. A threshold shift is the vacuum step of a blank, which is the same stack with a layer of HfO₂, less this stack's.", "check_against_measurements": "This method missed its check: for six elements, differences between mean shifts were 0.32 V off, where 0.25 was allowed and predicting no change gives 0.44. That supports a large change's direction, and not its size. The other quantities are unchecked. No measured shift was compared for Lu. Measured with Y alone, in other stacks: −0.14 V for 0.1 nm of its oxide, and −0.22 V for 0.7 nm (Zheng et al., IEEE Transactions on Electron Devices, 2022).", "limits": "There is no silicon channel, gate metal or fixed charge, and the layer was put at the interface by hand. The potentials have no explicit long-range electrostatics. PET-MAD's energies favour large dipoles more than r²SCAN's do, so it probably exaggerates differences between layers. The slab's free faces can set its gap. The melt's height is fixed by an assumed volume for each oxide, which the added thickness mostly repeats.", "note": "This is one small glass. Its step scatters from glass to glass by 0.6 to 1.2 V, depending on the layer, so only the mean of many is a prediction. A state's shares are as the DFT code divides it among the atoms, and another division would give other shares.", "zero_of_the_shifts": "The blank only adds HfO₂ to HfO₂, which should shift nothing, yet its vacuum step lies 0.26 ± 0.05 V from that of the stack with no layer, for an unknown cause. So the zero of these shifts is unsure by about that much, and those from the blank were mostly more negative than the measured ones.", "threshold_shift_of_all_cells_V": {"mean": -0.373, "standard_error": 0.077, "cells": 128, "mean_from_the_stack_with_no_layer": -0.108}, "r2SCAN": {"vacuum_step_hafnia_less_silica_eV": -1.032, "slab_gap_eV": 4.059, "highest_filled_state_shares": {"O": 0.92, "Si": 0.0, "Hf": 0.04, "Lu": 0.03, "Y": 0.01}, "lowest_empty_state_shares": {"O": 0.52, "Si": 0.03, "Hf": 0.16, "Lu": 0.27, "Y": 0.02}, "threshold_shift_V": -0.591, "largest_force_left_eV_per_angstrom": 0.104, "dopants": {"Lu": {"effective_coordination_number": 5.23, "oxygen_bond_angstrom": 2.213, "share_of_its_oxygens_on_Si": 0.35, "share_of_its_oxygens_on_Hf": 0.59}, "Y": {"effective_coordination_number": 5.31, "oxygen_bond_angstrom": 2.281, "share_of_its_oxygens_on_Si": 0.65, "share_of_its_oxygens_on_Hf": 0.3}}, "Si_O_Si_bridges": 42, "oxygens_on_one_Si": 12, "O_O_bonds": 0}, "structure_from_the_learned_potentials": {"cell_angstrom": [10.5, 10.5, 29.0], "elements": "O Si O Si O O O Si Si Si Si O O O O O O O Si O O O O O O O O Si Si O O O Si Si Si Si O O O O O Si O Si Si O O Si O O O Si Si Si O O Si O O O O O O O O O O Si Si O O Si O O O O Hf O Hf O Hf O O O O O O O Hf O O O O Hf O Hf Hf Hf Hf Hf O O O O O O O O Hf Hf O O O O O O O O Hf Hf O O Hf O Hf O O Hf O Hf O Hf O O Hf O Hf O Hf Hf O Hf O O O O Lu O O Y Y O O Lu O Lu O O Y O O Lu Y O", "tags": "11100011011101111000110011011101001011001111000111100000000100000100000112211211111112122112122122112222121111211122211212222222211211212212112211111111111111111111", "positions_angstrom": [[7.275, 5.821, 13.095], [2.922, 3.793, 14.143], [6.143, 2.958, 9.044], [8.991, 2.382, 6.361], [5.299, 9.043, 7.26], [9.316, 6.219, 5.275], [0.638, 9.045, 12.273], [8.575, 1.146, 11.869], [4.609, 7.704, 7.843], [0.865, 5.618, 10.273], [4.549, 2.377, 11.815], [2.137, 0.546, 13.168], [9.418, 9.768, 7.622], [1.712, 0.397, 10.557], [4.083, 6.594, 11.796], [1.926, 6.864, 10.166], [4.454, 5.004, 9.524], [3.86, 3.095, 8.148], [1.38, 1.75, 6.72], [6.755, 5.609, 5.267], [1.306, 3.782, 13.915], [4.368, 7.782, 9.438], [10.026, 8.776, 5.274], [5.055, 3.831, 6.008], [5.597, 3.58, 11.42], [7.86, 1.664, 10.453], [8.08, 2.36, 7.714], [3.372, 7.514, 10.722], [8.154, 7.145, 13.107], [9.004, 7.491, 11.733], [10.437, 7.407, 7.472], [3.485, 2.096, 10.518], [5.292, 5.45, 5.941], [2.692, 6.386, 6.292], [2.757, 1.03, 9.453], [8.342, 5.941, 8.9], [3.098, 8.957, 11.469], [7.133, 5.301, 9.807], [0.071, 2.704, 6.633], [8.96, 0.892, 5.656], [1.816, 4.315, 9.695], [1.949, 9.997, 11.959], [0.676, 5.167, 11.817], [9.805, 8.839, 11.357], [9.948, 10.167, 6.124], [8.339, 5.241, 7.46], [8.464, 3.611, 5.442], [7.24, 1.764, 8.97], [8.834, 10.084, 11.461], [9.414, 7.098, 14.187], [3.437, 3.24, 12.702], [4.161, 2.634, 6.626], [5.199, 0.071, 7.775], [8.218, 5.172, 5.841], [0.951, 0.298, 6.121], [2.693, 2.35, 5.954], [10.4, 7.28, 5.841], [2.547, 5.174, 7.385], [3.906, 0.121, 8.753], [10.349, 8.694, 9.837], [8.208, 7.57, 8.741], [5.4, 6.366, 7.308], [3.919, 6.022, 5.257], [6.625, 0.3, 8.482], [1.715, 1.569, 8.283], [4.47, 8.311, 14.544], [4.995, 1.237, 6.649], [9.597, 8.398, 8.472], [3.162, 4.442, 8.712], [3.12, 7.67, 7.186], [1.366, 6.71, 5.44], [5.869, 4.264, 9.958], [9.935, 1.996, 11.987], [1.818, 9.719, 23.738], [1.818, 6.221, 23.743], [5.63, 0.782, 18.612], [4.037, 4.31, 19.655], [1.816, 2.719, 23.739], [6.94, 9.882, 17.591], [0.181, 6.273, 19.908], [3.858, 1.054, 19.548], [3.018, 6.825, 17.289], [5.542, 10.092, 16.122], [5.316, 5.924, 19.807], [8.043, 2.718, 19.958], [4.223, 4.472, 21.729], [7.551, 4.531, 18.168], [9.472, 4.477, 21.728], [2.968, 7.97, 23.314], [5.692, 8.344, 18.135], [0.094, 9.726, 20.095], [9.476, 7.969, 21.73], [0.587, 6.356, 16.007], [2.965, 0.97, 23.311], [6.743, 0.972, 21.926], [1.152, 6.184, 17.89], [0.382, 9.719, 22.209], [5.633, 6.221, 22.213], [4.356, 8.313, 16.505], [9.331, 8.027, 19.559], [9.469, 0.976, 21.726], [1.498, 4.472, 21.924], [9.509, 9.723, 23.677], [9.507, 2.724, 23.679], [5.075, 1.096, 12.56], [9.51, 6.221, 23.685], [0.019, 0.908, 18.199], [2.894, 9.854, 19.666], [1.493, 9.89, 18.301], [9.116, 4.563, 19.603], [6.747, 4.472, 21.923], [0.798, 2.346, 16.285], [0.058, 2.744, 20.029], [2.762, 9.472, 16.757], [4.219, 0.971, 21.729], [7.07, 6.221, 23.742], [4.26, 9.722, 23.687], [7.045, 8.307, 13.416], [6.63, 2.698, 18.521], [8.214, 0.972, 23.311], [8.203, 9.865, 15.968], [4.26, 6.219, 23.682], [8.219, 7.97, 23.313], [1.502, 7.97, 21.923], [2.965, 4.469, 23.313], [7.066, 2.723, 23.74], [6.75, 7.97, 21.925], [5.629, 2.722, 22.213], [7.068, 9.72, 23.74], [9.177, 0.978, 19.678], [2.597, 1.243, 17.871], [5.63, 9.72, 22.214], [2.474, 4.562, 18.219], [5.568, 6.313, 16.455], [0.38, 2.722, 22.21], [8.231, 7.79, 17.705], [8.217, 4.472, 23.312], [1.494, 0.97, 21.922], [1.222, 2.798, 18.293], [0.382, 6.222, 22.213], [5.339, 2.782, 20.155], [6.617, 6.464, 18.299], [4.224, 7.977, 21.732], [4.256, 2.721, 23.681], [2.741, 2.713, 19.893], [9.888, 5.673, 9.548], [0.735, 5.876, 13.938], [7.985, 1.391, 17.687], [0.344, 8.138, 18.044], [6.21, 10.216, 13.98], [5.264, 6.599, 13.531], [3.478, 2.952, 15.383], [3.316, 5.36, 14.407], [9.537, 1.125, 16.135], [4.986, 3.781, 17.916], [3.921, 4.983, 16.532], [8.098, 6.382, 19.845], [0.409, 10.078, 15.876], [2.29, 0.851, 15.509], [8.072, 9.77, 19.46], [10.406, 4.46, 18.045], [9.69, 8.267, 16.029], [1.266, 2.859, 11.817], [7.82, 1.084, 13.296]]}, "structure_after_r2SCAN": {"cell_angstrom": [10.5, 10.5, 29.0], "elements": "O Si O Si O O O Si Si Si Si O O O O O O O Si O O O O O O O O Si Si O O O Si Si Si Si O O O O O Si O Si Si O O Si O O O Si Si Si O O Si O O O O O O O O O O Si Si O O Si O O O O Hf O Hf O Hf O O O O O O O Hf O O O O Hf O Hf Hf Hf Hf Hf O O O O O O O O Hf Hf O O O O O O O O Hf Hf O O Hf O Hf O O Hf O Hf O Hf O O Hf O Hf O Hf Hf O Hf O O O O Lu O O Y Y O O Lu O Lu O O Y O O Lu Y O", "tags": "11100011011101111000110011011101001011001111000111100000000100000100000112211211111112122112122122112222121111211122211212222222211211212212112211111111111111111111", "positions_angstrom": [[7.144, 5.776, 12.905], [2.758, 3.805, 13.983], [6.137, 2.973, 9.011], [8.991, 2.382, 6.361], [5.299, 9.043, 7.26], [9.316, 6.219, 5.275], [0.574, 9.059, 12.23], [8.565, 1.183, 11.857], [4.609, 7.704, 7.843], [0.861, 5.619, 10.202], [4.54, 2.398, 11.764], [2.098, 0.615, 12.987], [9.418, 9.768, 7.622], [1.667, 0.367, 10.462], [4.01, 6.554, 11.762], [1.916, 6.859, 10.07], [4.451, 5.013, 9.509], [3.86, 3.095, 8.148], [1.38, 1.75, 6.72], [6.755, 5.609, 5.267], [1.174, 3.617, 13.694], [4.376, 7.781, 9.434], [10.026, 8.776, 5.274], [5.055, 3.831, 6.008], [5.597, 3.586, 11.384], [7.785, 1.66, 10.469], [8.08, 2.36, 7.714], [3.346, 7.495, 10.685], [8.017, 7.101, 12.916], [8.903, 7.494, 11.581], [10.437, 7.407, 7.472], [3.46, 2.08, 10.49], [5.292, 5.45, 5.941], [2.692, 6.386, 6.292], [2.752, 1.014, 9.425], [8.342, 5.941, 8.9], [3.038, 8.941, 11.403], [7.132, 5.303, 9.794], [0.071, 2.704, 6.633], [8.96, 0.892, 5.656], [1.802, 4.294, 9.656], [1.888, 9.983, 11.864], [0.644, 5.164, 11.723], [9.728, 8.859, 11.335], [9.948, 10.167, 6.124], [8.339, 5.241, 7.46], [8.464, 3.611, 5.442], [7.225, 1.771, 8.962], [8.736, 10.085, 11.544], [9.244, 7.054, 14.007], [3.42, 3.276, 12.607], [4.161, 2.634, 6.626], [5.199, 0.071, 7.775], [8.218, 5.172, 5.841], [0.951, 0.298, 6.121], [2.693, 2.35, 5.954], [10.4, 7.28, 5.841], [2.547, 5.174, 7.385], [3.906, 0.121, 8.753], [10.318, 8.76, 9.832], [8.208, 7.57, 8.741], [5.4, 6.366, 7.308], [3.919, 6.022, 5.257], [6.625, 0.3, 8.482], [1.715, 1.569, 8.283], [4.362, 8.451, 14.3], [4.995, 1.237, 6.649], [9.597, 8.398, 8.472], [3.162, 4.442, 8.712], [3.12, 7.67, 7.186], [1.366, 6.71, 5.44], [5.869, 4.275, 9.935], [9.944, 1.986, 11.827], [1.578, 9.859, 23.392], [1.579, 6.361, 23.396], [5.434, 0.892, 18.353], [3.801, 4.431, 19.329], [1.576, 2.859, 23.392], [6.694, 9.994, 17.305], [-0.051, 6.436, 19.6], [3.634, 1.217, 19.221], [2.831, 6.984, 17.098], [5.228, 10.268, 15.915], [5.091, 6.049, 19.456], [7.802, 2.832, 19.587], [3.983, 4.611, 21.382], [7.332, 4.658, 17.814], [9.233, 4.617, 21.381], [2.729, 8.11, 22.967], [5.448, 8.44, 17.81], [-0.138, 9.84, 19.774], [9.236, 8.109, 21.383], [0.431, 6.477, 15.788], [2.725, 1.11, 22.964], [6.504, 1.112, 21.579], [0.951, 6.33, 17.658], [0.143, 9.859, 21.862], [5.394, 6.361, 21.866], [4.071, 8.485, 16.242], [9.083, 8.158, 19.228], [9.23, 1.116, 21.38], [1.258, 4.611, 21.578], [9.269, 9.863, 23.33], [9.267, 2.864, 23.332], [5.112, 1.129, 12.488], [9.271, 6.361, 23.338], [-0.176, 0.994, 17.893], [2.699, 10.003, 19.39], [1.27, 10.019, 18.079], [8.868, 4.678, 19.262], [6.508, 4.612, 21.576], [0.414, 2.466, 15.977], [-0.197, 2.878, 19.675], [2.411, 9.569, 16.421], [3.979, 1.111, 21.382], [6.83, 6.361, 23.395], [4.02, 9.862, 23.34], [6.919, 8.261, 13.249], [6.406, 2.811, 18.161], [7.975, 1.112, 22.964], [7.847, 9.917, 15.592], [4.02, 6.358, 23.335], [7.979, 8.11, 22.966], [1.263, 8.11, 21.576], [2.726, 4.609, 22.966], [6.827, 2.863, 23.393], [6.51, 8.11, 21.578], [5.39, 2.862, 21.866], [6.829, 9.86, 23.393], [8.962, 1.108, 19.32], [2.35, 1.353, 17.555], [5.391, 9.86, 21.867], [2.231, 4.682, 17.902], [5.353, 6.415, 16.056], [0.14, 2.861, 21.863], [7.994, 7.919, 17.38], [7.977, 4.612, 22.966], [1.254, 1.11, 21.575], [0.94, 2.908, 17.929], [0.142, 6.362, 21.866], [5.11, 2.922, 19.809], [6.397, 6.569, 17.962], [3.985, 8.116, 21.385], [4.017, 2.86, 23.334], [2.5, 2.85, 19.564], [9.888, 5.667, 9.495], [0.531, 5.736, 13.828], [7.737, 1.508, 17.263], [0.103, 8.293, 17.719], [6.103, 10.177, 13.893], [5.199, 6.632, 13.508], [3.285, 3.042, 15.269], [2.948, 5.419, 14.207], [9.114, 1.253, 15.462], [4.77, 3.915, 17.591], [3.676, 5.137, 16.28], [7.858, 6.506, 19.505], [0.035, 10.24, 15.334], [1.944, 0.962, 15.256], [7.846, 9.902, 19.129], [10.179, 4.624, 17.741], [9.486, 8.392, 15.723], [1.289, 2.796, 11.62], [7.939, 1.229, 13.373]]}, "run_times": ["melt and quench of 2 cells with the learned potential PET-MAD, 64 runs (164 atoms): 2,047 to 5,212 s each on 4 vCPUs (AMD EPYC, Intel Xeon).", "r²SCAN relaxation, 128 runs (164 atoms): 135 to 1,045 s each on 16 vCPUs (AMD EPYC, Intel Xeon).", "HSE06 single point, 4 runs (164 atoms): 810 to 1,024 s each on 16 vCPUs (Intel Xeon)."]}